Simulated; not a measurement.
{"formula": "RuAl", "space_group": "Pm-3m", "property": "the elastic constants, and the bulk, shear and Young's moduli, in a hybrid", "method": {"name": "small strains in a hybrid, starting from the crystal as relaxed in r²SCANh", "program": "dft", "run_in": "r²SCANh", "as_run": ["The DFT code strained the relaxed crystal in r²SCANh. Its stresses are corrected for a coarse k-mesh by runs of r²SCAN. r²SCAN has next to no gap there, so that correction is rough. With unscreened exchange a metal's shear constants may be further off."], "in_general": "The crystal is strained slightly along each independent direction, in the hybrid that relaxed it and its own magnetic order. Each cell's atoms are relaxed on a coarse k-mesh, and r²SCAN's change of stress on a fine one corrects for that, except in a magnetic or correlated insulator, or where a strain nearly closes r²SCAN's gap. The moduli are Hill's means at 0 K. The DFT code relaxes the crystal and each strained cell's atoms, and gives the stresses. Our own scripts combine them and fit the constants."}, "caution": "Some of these results are doubtful; see the notes after them.", "structure": {"cell": {"a": 2.972}, "sites": [["Ru", "1a", 0, 0, 0], ["Al", "1b", 0.5, 0.5, 0.5]], "relaxed_in": "r²SCANh", "starting_structure": "a measured one from the Crystallography Open Database"}, "values": {"bulk_modulus_in_GPa": 230, "shear_modulus_in_GPa": 119, "Young's_modulus_in_GPa": 304}, "notes_on_the_results": {"notes": ["The DFT code strained the relaxed crystal in r²SCANh. Its stresses are corrected for a coarse k-mesh by runs of r²SCAN. r²SCAN has next to no gap there, so that correction is rough. With unscreened exchange a metal's shear constants may be further off.", "Elastic constants in GPa (atoms relaxed under strains of about 2%): C₁₁ = 360, C₁₂ = 165, C₄₄ = 136.", "A polycrystal, by Hill's mean: bulk modulus 230 GPa, shear modulus 119 GPa, Young's modulus 304 GPa, Poisson's ratio 0.28.", "With 2,916 k-points on the coarse mesh in place of 2,197, the bulk and shear moduli are 230 and 116 GPa, and single strains' stiffnesses move by up to 4%.", "Held at the hybrid's lattice and not its own, and with its atoms relaxed, r²SCAN gives a bulk modulus of 233 GPa and a shear modulus of 120 GPa."], "on_the_method": {"caveats": ["With 2,916 k-points on the coarse mesh in place of 2,197, the bulk and shear moduli are 230 and 116 GPa, and single strains' stiffnesses move by up to 4%."]}}, "run_times": {"this_calculation": ["r²SCAN relaxation in a fixed cell for the elastic constants (2 atoms, 27×27×27 k-mesh, 1 step): 13 s on 4 vCPUs (AMD EPYC).", "r²SCAN relaxation in a fixed cell for the elastic constants, 2 runs (2 atoms, 27×27×27 k-mesh, 1 step): 9 to 12 s each on 16 vCPUs (AMD EPYC).", "r²SCANh relaxation in a fixed cell for the elastic constants, 2 runs (2 atoms, 13×13×13 k-mesh, 1 step): 1.8 to 4.0 min each on 16 vCPUs (AMD EPYC).", "r²SCAN single point for the elastic constants, 6 runs (2 atoms): from 2 s (13×13×13 k-mesh) to 26 s (27×27×27 k-mesh) on 4 vCPUs, summing to 56 s.", "r²SCANh single point for the elastic constants, 2 runs (2 atoms, 2,916 k-points): 58 to 59 s each on 16 vCPUs (AMD EPYC).", "Together these used 2.2 vCPU-hours."]}}